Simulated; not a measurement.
{"material": "amorphous Si₀.₈Ta₀.₂O₁.₈N₀.₂ on 4H-SiC", "family": "amorphous insulators on GaN and silicon carbide", "design": {"channel": "4H-SiC", "host": "Si", "guest": "Ta", "share": 0.2, "nitrogen": 0.1}, "what": "one cell of amorphous Si₀.₈Ta₀.₂O₁.₈N₀.₂", "formula": "Ta8N8O72Si32", "method": "Quenched from the melt with the learned potential PET-MAD, which also gave the vibrations, and relaxed with its cell in r²SCAN (our DFT code). The gap with vibrations is from one snapshot, so its difference from the gap at rest is noisy. A gap is at Γ. It passes over one filled level for every 20 anions, and up to as many empty ones that are spread over fewer than ten atoms. The optical permittivity is from r²SCAN in VASP.", "check_against_measurements": {"summary": "Barriers for holes were compared with 18 photoemission values from three groups, mostly of simple oxides on GaN. A change of insulator within one group's values was 0.63 eV off, against 1.03 eV for predicting no change, but among the metal oxides alone it was hardly better than predicting no change. Barriers for electrons failed the same check (1.6 eV off, no better than no change), and oxynitrides, the interface's own dipole and the other properties are unchecked.", "properties": {"barrier for holes": {"bar": "missed, with an error in a change of 0.63 eV, where 0.5 was allowed and predicting no change gives 1.03", "least_change_taken_as_resolved": "0.65 eV"}}, "failed": {"barrier for electrons": "an error in a change of 1.63 eV, against a bar of 0.50 and 1.60 for predicting no change"}}, "known_limit": "Against 12 measured cases on GaN and SiC, ten of this method's conduction edges were within about 0.8 eV, as often high as low. MgO's was about 3 eV too low, and that of an oxide of Al and Ti 1.5 eV too high. So a change in the barrier for electrons between insulators was no better than predicting none.", "caveats": ["By our own rule, a cell is partly crystallised if its cations' strongest Bragg peak is over half a perfect crystal's. Glassy ones have 0.15 to 0.4 of it, and some lie between.", "The hybrid's gaps of these glasses can miss those of real films by about 2 eV either way. Silica's is 9.9 eV against a measured 8.9 (Afanas'ev and Stesmans, 2000), and MgO's barriers on GaN are 2.3 eV for holes and 0.1 for electrons, against a measured 1.2 and 2.8 (Supardan and colleagues, 2019)."], "quench_ps": 13.8, "partly_crystallised": false, "density_g_cm3": 3.273, "optical_permittivity_zz": 2.51, "gap_ev": {"r2scan": 4.324, "hse06": 5.4, "dielectric_dependent_pbe0": 7.521, "dielectric_dependent_pbe0_with_vibrations": 7.111}, "cations": {"Si": {"anions_around": 4.0, "median_bond_angstrom": 1.628}, "Ta": {"anions_around": 4.875, "median_bond_angstrom": 1.928}}, "largest_force_left_ev_angstrom": 0.046, "structure_from_learned_potential": {"lattice_angstrom": [[12.243, 0.0, 0.0], [0.0, 12.243, 0.0], [0.0, 0.0, 12.243]], "sites_fractional": [["N", 0.9201, 0.5124, 0.7092], ["O", 0.509, 0.855, 0.2979], ["N", 0.8161, 0.2554, 0.0003], ["O", 0.3593, 0.264, 0.055], ["O", 0.8998, 0.5124, 0.2981], ["O", 0.2399, 0.4178, 0.1915], ["O", 0.1933, 0.1031, 0.3881], ["Ta", 0.7693, 0.47, 0.234], ["O", 0.8312, 0.4878, 0.9215], ["O", 0.1682, 0.7755, 0.2204], ["O", 0.6735, 0.993, 0.3336], ["N", 0.8195, 0.3311, 0.1854], ["O", 0.5382, 0.9442, 0.4911], ["O", 0.4667, 0.0588, 0.6573], ["Si", 0.4388, 0.0194, 0.5356], ["O", 0.5, 0.753, 0.8524], ["Si", 0.4766, 0.2121, 0.3709], ["Si", 0.2984, 0.3823, 0.3099], ["O", 0.2242, 0.4441, 0.9493], ["O", 0.2088, 0.2375, 0.5647], ["O", 0.3493, 0.4846, 0.3819], ["Ta", 0.1469, 0.4575, 0.078], ["Ta", 0.2813, 0.2131, 0.9129], ["Si", 0.9801, 0.1137, 0.5476], ["Si", 0.7303, 0.2481, 0.1089], ["O", 0.1095, 0.6366, 0.6809], ["Si", 0.1249, 0.2445, 0.6692], ["O", 0.8787, 0.8517, 0.3953], ["O", 0.7311, 0.1301, 0.1693], ["Si", 0.296, 0.6062, 0.4045], ["Si", 0.2978, 0.0249, 0.4042], ["Si", 0.8288, 0.816, 0.716], ["O", 0.0516, 0.1322, 0.6578], ["O", 0.8742, 0.0501, 0.3109], ["O", 0.676, 0.0401, 0.6691], ["O", 0.3733, 0.5944, 0.9211], ["Si", 0.8667, 0.2141, 0.8782], ["O", 0.9654, 0.7788, 0.1469], ["O", 0.8538, 0.1209, 0.5924], ["N", 0.4068, 0.1133, 0.4359], ["Ta", 0.7108, 0.3149, 0.46], ["O", 0.0234, 0.2072, 0.4599], ["Si", 0.8025, 0.0566, 0.6989], ["N", 0.0893, 0.5959, 0.1246], ["O", 0.9281, 0.7349, 0.7449], ["Si", 0.7512, 0.0894, 0.2937], ["O", 0.5617, 0.2699, 0.4649], ["O", 0.2703, 0.6234, 0.5346], ["O", 0.8402, 0.6873, 0.982], ["Si", 0.8328, 0.445, 0.7972], ["Si", 0.3354, 0.8607, 0.0516], ["O", 0.4435, 0.9292, 0.0193], ["Si", 0.0443, 0.1309, 0.0249], ["Si", 0.9375, 0.5876, 0.4013], ["O", 0.1863, 0.2474, 0.7844], ["O", 0.8312, 0.3678, 0.5495], ["O", 0.7081, 0.4551, 0.7482], ["O", 0.5595, 0.0164, 0.8535], ["Si", 0.4672, 0.0376, 0.9485], ["O", 0.2692, 0.4957, 0.7102], ["O", 0.1919, 0.5896, 0.3259], ["Si", 0.9185, 0.3014, 0.0907], ["Si", 0.3824, 0.8192, 0.2827], ["O", 0.0784, 0.8072, 0.9822], ["O", 0.5534, 0.8684, 0.692], ["N", 0.3542, 0.0875, 0.8905], ["O", 0.752, 0.1996, 0.3767], ["Si", 0.9516, 0.9578, 0.3657], ["Si", 0.6156, 0.5433, 0.7847], ["O", 0.3141, 0.7, 0.7412], ["O", 0.6739, 0.7931, 0.4138], ["O", 0.0309, 0.6081, 0.8834], ["O", 0.9869, 0.5072, 0.495], ["O", 0.3722, 0.7863, 0.1555], ["Ta", 0.3525, 0.4667, 0.8356], ["O", 0.1666, 0.1739, 0.0127], ["O", 0.7229, 0.7989, 0.796], ["Si", 0.9476, 0.4304, 0.597], ["O", 0.306, 0.7913, 0.9423], ["Ta", 0.085, 0.8864, 0.1345], ["O", 0.8666, 0.9432, 0.7226], ["O", 0.5187, 0.1179, 0.044], ["Ta", 0.9938, 0.6918, 0.0189], ["O", 0.9915, 0.1993, 0.1275], ["O", 0.7917, 0.7979, 0.5908], ["O", 0.6498, 0.5899, 0.9054], ["O", 0.0425, 0.3473, 0.6374], ["O", 0.0146, 0.6753, 0.3433], ["Si", 0.5971, 0.7667, 0.7627], ["O", 0.5459, 0.1588, 0.27], ["O", 0.6851, 0.4292, 0.3658], ["Si", 0.9993, 0.6225, 0.7556], ["O", 0.3618, 0.7138, 0.3628], ["Si", 0.7579, 0.5823, 0.9843], ["O", 0.195, 0.322, 0.37], ["O", 0.6121, 0.3097, 0.1061], ["N", 0.7302, 0.5497, 0.1148], ["O", 0.3182, 0.9605, 0.5218], ["O", 0.3847, 0.3222, 0.8557], ["O", 0.8729, 0.3192, 0.7975], ["O", 0.9857, 0.1671, 0.9101], ["Si", 0.2398, 0.6194, 0.6636], ["Si", 0.1115, 0.6634, 0.2516], ["Si", 0.3736, 0.714, 0.8618], ["Si", 0.157, 0.2196, 0.4432], ["O", 0.0076, 0.3927, 0.0557], ["Si", 0.5977, 0.8967, 0.3836], ["O", 0.9958, 0.999, 0.4849], ["N", 0.4036, 0.2959, 0.285], ["O", 0.7998, 0.1246, 0.8112], ["O", 0.312, 0.9311, 0.312], ["O", 0.0468, 0.9425, 0.2778], ["O", 0.0226, 0.007, 0.0555], ["Ta", 0.4797, 0.2326, 0.1401], ["Si", 0.795, 0.7753, 0.4618], ["O", 0.6093, 0.6484, 0.7027], ["O", 0.2298, 0.9308, 0.0873], ["Si", 0.5638, 0.9968, 0.7233], ["O", 0.8294, 0.6481, 0.4463], ["O", 0.4969, 0.4873, 0.7804]]}, "structure_after_r2scan": {"lattice_angstrom": [[12.298, -0.014, -0.149], [-0.014, 12.606, 0.062], [-0.149, 0.062, 11.816]], "sites_fractional": [["N", 0.9184, 0.506, 0.7073], ["O", 0.5076, 0.8552, 0.2984], ["N", 0.8247, 0.2554, 0.0022], ["O", 0.3668, 0.2706, 0.0592], ["O", 0.8855, 0.5295, 0.2921], ["O", 0.2392, 0.4241, 0.1861], ["O", 0.1987, 0.1018, 0.3842], ["Ta", 0.7645, 0.4612, 0.2335], ["O", 0.8202, 0.481, 0.9166], ["O", 0.1581, 0.7832, 0.2155], ["O", 0.6701, 0.9944, 0.3284], ["N", 0.8308, 0.3292, 0.1931], ["O", 0.5439, 0.9449, 0.4942], ["O", 0.4814, 0.0621, 0.6622], ["Si", 0.4468, 0.0193, 0.5393], ["O", 0.4983, 0.7461, 0.854], ["Si", 0.4759, 0.2157, 0.3822], ["Si", 0.2977, 0.3817, 0.308], ["O", 0.2206, 0.4537, 0.9425], ["O", 0.2111, 0.2384, 0.5617], ["O", 0.3422, 0.4846, 0.3826], ["Ta", 0.1432, 0.4703, 0.0722], ["Ta", 0.2894, 0.2215, 0.9158], ["Si", 0.9893, 0.1065, 0.5486], ["Si", 0.74, 0.2495, 0.112], ["O", 0.1009, 0.6339, 0.6794], ["Si", 0.1281, 0.2477, 0.6674], ["O", 0.8865, 0.8527, 0.3973], ["O", 0.736, 0.134, 0.1724], ["Si", 0.2957, 0.6063, 0.3999], ["Si", 0.3011, 0.024, 0.4062], ["Si", 0.8282, 0.8115, 0.7261], ["O", 0.0599, 0.1353, 0.6622], ["O", 0.872, 0.0507, 0.3255], ["O", 0.6879, 0.0277, 0.6801], ["O", 0.38, 0.5894, 0.9274], ["Si", 0.8713, 0.2192, 0.8752], ["O", 0.9568, 0.7827, 0.1418], ["O", 0.8647, 0.1015, 0.5956], ["N", 0.4106, 0.11, 0.4359], ["Ta", 0.7063, 0.3097, 0.4669], ["O", 0.0268, 0.198, 0.4547], ["Si", 0.8151, 0.0434, 0.7085], ["N", 0.0802, 0.6041, 0.1197], ["O", 0.92, 0.7228, 0.7526], ["Si", 0.7506, 0.0897, 0.3007], ["O", 0.5595, 0.2677, 0.4846], ["O", 0.2608, 0.6241, 0.5302], ["O", 0.8282, 0.674, 0.9834], ["Si", 0.822, 0.4428, 0.7874], ["Si", 0.3283, 0.8605, 0.0465], ["O", 0.4315, 0.9327, 0.0145], ["Si", 0.0534, 0.1376, 0.0223], ["Si", 0.9348, 0.5933, 0.4008], ["O", 0.1917, 0.2577, 0.7857], ["O", 0.8326, 0.3642, 0.5484], ["O", 0.7002, 0.4631, 0.7287], ["O", 0.5668, 0.0182, 0.8675], ["Si", 0.4672, 0.0417, 0.954], ["O", 0.2562, 0.4913, 0.7036], ["O", 0.1957, 0.5973, 0.3121], ["Si", 0.9283, 0.2995, 0.0965], ["Si", 0.3813, 0.8195, 0.2866], ["O", 0.0617, 0.8095, 0.969], ["O", 0.551, 0.8724, 0.702], ["N", 0.3655, 0.1044, 0.8861], ["O", 0.7479, 0.1945, 0.3882], ["Si", 0.9555, 0.958, 0.3669], ["Si", 0.6077, 0.5478, 0.7674], ["O", 0.3095, 0.6864, 0.7424], ["O", 0.6799, 0.7998, 0.41], ["O", 0.0276, 0.5979, 0.8893], ["O", 0.9838, 0.5042, 0.4887], ["O", 0.3653, 0.7889, 0.1554], ["Ta", 0.3508, 0.4718, 0.8303], ["O", 0.1786, 0.1683, 0.0142], ["O", 0.7206, 0.7941, 0.8032], ["Si", 0.948, 0.4269, 0.5935], ["O", 0.3039, 0.7837, 0.9394], ["Ta", 0.0757, 0.8897, 0.1205], ["O", 0.8737, 0.9319, 0.7429], ["O", 0.5153, 0.1136, 0.0608], ["Ta", 0.9811, 0.6946, 0.0141], ["O", 0.0046, 0.2008, 0.1314], ["O", 0.7918, 0.8071, 0.5948], ["O", 0.6416, 0.5845, 0.8954], ["O", 0.0431, 0.3452, 0.6333], ["O", 0.0176, 0.6753, 0.346], ["Si", 0.5948, 0.7663, 0.7644], ["O", 0.5541, 0.171, 0.2831], ["O", 0.6756, 0.4138, 0.3615], ["Si", 0.9938, 0.6142, 0.7569], ["O", 0.3648, 0.7122, 0.3649], ["Si", 0.7474, 0.5714, 0.9801], ["O", 0.1939, 0.3162, 0.3603], ["O", 0.621, 0.3074, 0.1058], ["N", 0.714, 0.5339, 0.1109], ["O", 0.3256, 0.9633, 0.5295], ["O", 0.3883, 0.335, 0.8577], ["O", 0.853, 0.3175, 0.7866], ["O", 0.997, 0.1911, 0.9073], ["Si", 0.2297, 0.6134, 0.6613], ["Si", 0.1078, 0.671, 0.2468], ["Si", 0.3741, 0.7054, 0.865], ["Si", 0.1588, 0.215, 0.4363], ["O", 0.0119, 0.3931, 0.0609], ["Si", 0.5999, 0.8988, 0.3829], ["O", 0.0117, 0.9947, 0.4876], ["N", 0.406, 0.2995, 0.2911], ["O", 0.817, 0.1177, 0.8178], ["O", 0.3118, 0.9281, 0.3159], ["O", 0.0397, 0.9473, 0.2673], ["O", 0.0227, 0.0156, 0.0413], ["Ta", 0.4887, 0.2356, 0.1458], ["Si", 0.8001, 0.7808, 0.4631], ["O", 0.6048, 0.6572, 0.6914], ["O", 0.2212, 0.9275, 0.0744], ["Si", 0.573, 0.9956, 0.7337], ["O", 0.8357, 0.6569, 0.4554], ["O", 0.488, 0.4969, 0.7586]]}, "run_times": ["r²SCAN and HSE06 on the channel's crystal in our DFT code (8 atoms): 8 s on 16 vCPUs (Intel Xeon).", "melt, quench and vibrations of the glass with PET-MAD, 6 runs (120 atoms): 2,368 to 2,620 s each on 4 vCPUs (AMD EPYC).", "r²SCAN relaxation of the glass in our DFT code, 6 runs (120 atoms): 159 to 442 s each on 16 vCPUs (AMD EPYC, Intel Xeon).", "levels of the glass in our DFT code, once with HSE06 and twice with dielectric-dependent PBE0, 6 runs (120 atoms): 275 to 693 s each on 16 vCPUs (AMD EPYC, Intel Xeon).", "melt and quench of the insulator on the channel with PET-MAD, 10 runs (284 atoms): 1,143 to 1,599 s each on 16 vCPUs (AMD EPYC).", "r²SCAN relaxation of the stack in our DFT code, 10 runs (380 atoms): 215 to 979 s each on 16 vCPUs (Intel Xeon)."]}